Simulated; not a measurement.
{"formula": "AlPSe3S", "space_group": "P1", "property": "infrared spectrum", "method": {"name": "r²SCAN+rVV10, from the harmonic vibrations at Γ and the Born charges, with the response to a field in r²SCAN", "program": "dft", "known_error": "In our tests of r²SCAN on 200 measured infrared and Raman lines of 41 crystals, half of the frequencies were within 1.6% and nine in ten within 7%, soft ones worst, but no intensity was compared with a measurement."}, "notes": ["By symmetry, the optical modes are 15A, seen in both Raman and infrared spectra.", "Only a few kinds of bond are examined in naming a mode's motion, so it may also stretch others.", "The lines are at their harmonic, transverse frequencies. Stability away from Γ wasn't calculated. Intensities are areas, averaged over directions and for a mole of the formula as it's written. A relative one has the largest as 100. Only the main shares of the kinetic energy are given.", "The remaining notes are on the crystal's structure and ground state.", "The gap in r²SCAN+rVV10 is typically 20 to 30% too narrow, by our tests."], "caution": "Some of these results are doubtful; see the notes after them.", "structure": {"cell": {"a": 5.7, "b": 5.774, "c": 6.051, "alpha": 61.62, "beta": 62.75, "gamma": 89.98}, "sites": [["Al", "1a", 0, 0, 0], ["P", "1a", 0.7588, 0.2481, 0.5092], ["Se", "1a", 0.1212, 0.1493, 0.2516], ["Se", "1a", 0.4078, 0.8826, 0.7619], ["Se", "1a", 0.6384, 0.5944, 0.2527], ["S", "1a", 0.8559, 0.345, 0.7494]], "relaxed_in": "r²SCAN+rVV10", "starting_structure": "a calculated one from the Open Quantum Materials Database"}, "values": {"infrared_active_lines": 15, "strongest_line_cm-1": 363, "its_intensity_km_per_mol": 439, "total_intensity_km_per_mol": 2030, "highest_polar_longitudinal_frequency_cm-1": 529, "lines": [{"frequency_cm-1": 67, "symmetry": "A", "relative_intensity": 2, "raman_active": true, "kinetic_energy": "Se 91%"}, {"frequency_cm-1": 80, "symmetry": "A", "relative_intensity": 2, "raman_active": true, "kinetic_energy": "Se 82%"}, {"frequency_cm-1": 112, "symmetry": "A", "relative_intensity": 2, "raman_active": true, "kinetic_energy": "Se 79%, S 15%"}, {"frequency_cm-1": 149, "symmetry": "A", "relative_intensity": 7, "raman_active": true, "kinetic_energy": "Se 64%, S 18%"}, {"frequency_cm-1": 161, "symmetry": "A", "relative_intensity": 2, "raman_active": true, "kinetic_energy": "Se 68%"}, {"frequency_cm-1": 171, "symmetry": "A", "relative_intensity": 5, "raman_active": true, "kinetic_energy": "Se 49%, S 40%"}, {"frequency_cm-1": 181, "symmetry": "A", "relative_intensity": 1, "raman_active": true, "kinetic_energy": "Se 87%"}, {"frequency_cm-1": 223, "symmetry": "A", "relative_intensity": 2, "raman_active": true, "kinetic_energy": "S 44%, Se 33%, Al 20%"}, {"frequency_cm-1": 268, "symmetry": "A", "relative_intensity": 8, "raman_active": true, "kinetic_energy": "Se 53%, S 28%, P 16%"}, {"frequency_cm-1": 310, "symmetry": "A", "relative_intensity": 84, "raman_active": true, "kinetic_energy": "Al 63%, Se 24%"}, {"frequency_cm-1": 363, "symmetry": "A", "relative_intensity": 100, "raman_active": true, "kinetic_energy": "Al 71%, Se 19%"}, {"frequency_cm-1": 403, "symmetry": "A", "relative_intensity": 65, "raman_active": true, "kinetic_energy": "Al 35%, P 35%, S 22%"}, {"frequency_cm-1": 420, "symmetry": "A", "relative_intensity": 63, "raman_active": true, "kinetic_energy": "P 46%, Al 26%, S 18%"}, {"frequency_cm-1": 440, "symmetry": "A", "relative_intensity": 59, "raman_active": true, "kinetic_energy": "P 72%, Se 15%"}, {"frequency_cm-1": 510, "symmetry": "A", "relative_intensity": 60, "raman_active": true, "kinetic_energy": "P 57%, S 38%", "motion": "stretches P–S"}]}, "ground_state": {"method": "r²SCAN+rVV10", "program": "dft", "energy_above_hull_meV_per_atom": 10, "magnetic_order": "none"}, "notes_on_the_results": {"notes": ["The second strongest line, at 310 cm⁻¹, is 84% as strong as the strongest, so a small error could make them change places.", "The Born charges, as means over directions and each element's atoms, are 2.65 for Al, 2.66 for P, −1.23 for Se and −1.61 for S. A line's dipole needn't follow from the mean Born charges, since their principal values run from −2.11 to −0.47 for Se and from −2.62 to −1.04 for S."]}, "run_times": {"this_property": ["r²SCAN+rVV10 finite-difference Γ-point phonons with their ground state (6 atoms, 5×5×5 k-mesh): 57 s on 16 vCPUs (AMD EPYC).", "r²SCAN DFPT permittivity and Born charges with their ground state (6 atoms, 5×5×5 k-mesh, further k-points of its own for the field's response): 12 s on 16 vCPUs (AMD EPYC).", "Together these used 18 vCPU-minutes."]}}